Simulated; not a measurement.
{"formula": "La3Ru2Cu4", "space_group": "C2/m", "property": "Mössbauer parameters", "of": {"nucleus": "99Ru"}, "method": {"name": "r²SCAN", "program": "dft", "known_error": "In our tests its isomer shifts missed 11 measured ones by 0.06 mm/s on average, of a range of 1.9."}, "notes": ["The parameters are for atoms at rest. Velocities are for the γ ray of 89.4 keV. The coupling is eQVzz, for the excited level's tabulated quadrupole moment Q of +231 mb (Stone, IAEA, INDC(NDS)-0833, 2021).", "The isomer shift is against Ru metal, from the density at the nucleus by a straight line that is fitted to the measured shifts of 11 sites. Four of those are complex ions, which we calculated in salts of our own choice. We haven't compared this nucleus's calculated couplings with measured ones."], "values": {"sites": {"Ru": {"isomer_shift_mm_per_s": 0.09, "quadrupole_coupling_mm_per_s": 0.27, "Vzz_1e21_V_per_m2": 3.53, "asymmetry": 0.24, "Vzz_axis": "at 80° to its shortest bond (to Cu)"}}}, "structure": {"cell": {"a": 10.988, "b": 4.222, "c": 8.301, "beta": 103.99}, "sites": [["La", "2a", 0, 0, 0], ["La", "4i", 0.3249, 0, 0.3468], ["Ru", "4i", 0.3906, 0, 0.7265], ["Cu", "4i", 0.0461, 0, 0.3824], ["Cu", "4i", 0.2762, 0, 0.9463]], "relaxed_in": "r²SCAN", "starting_structure": "a calculated one from the Alexandria database"}, "ground_state": {"method": "r²SCAN", "program": "dft", "energy_above_hull_meV_per_atom": 72, "magnetic_order": "none"}, "notes_on_the_results": {"notes": ["By Löwdin's projections, Ru's d orbitals hold 7.70 electrons, and dxy + dx²−y² − (dxz + dyz)/2 − dz² is −0.13, with z along the axis of Vzz. These counts move charge from anions to cations, so they compare only between sites with like neighbours, and to about 0.03 electron. A positive imbalance makes Vzz more positive, but uneven p orbitals, which aren't counted, often outweigh it."]}, "run_times": {"this_property": ["r²SCAN single point with electric field gradients, 2 runs (9 atoms): 43 s (1,176 k-points) and 57 s (2,430 k-points) on 16 vCPUs (AMD EPYC).", "r²SCAN single point (9 atoms, 480 k-points): 22 s on 16 vCPUs (AMD EPYC).", "Together these used 33 vCPU-minutes."]}}